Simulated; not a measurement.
{"series": "XPS lines: Interstitial O, in a stack of amorphous Ta₂O₅ between TiN(001) electrodes with 5.2 more O per nm², by its depth", "what_changes": "its depth. The atom with the hole differs too, as each member says", "about": "These values are gathered from the members' own records, and the series may have further members that aren't given here. A pair of members is compared in the methods that have both. The methods disagree on it if two put it in opposite orders, each by more than any stated margin, and it's otherwise too close to tell if one is within that margin. Signs are counted likewise. A percentage is null where the mean size is within the margin. Agreement between methods doesn't show that they're right.", "quantities": [{"quantity": "the added atom's O 1s binding energy from the Fermi level, in eV", "methods_and_checks": ["XPS binding energies by ΔSCF in VASP 6.6.1, with plane waves to 420 eV and PAW potentials, in the meta-GGA r²SCAN, the meta-GGA LAK and the GGA PBEsol, each self-consistent. A binding energy is the total energy with one core electron taken from one atom, less the ground state's, with the atoms held. The valence electrons relax about the hole. The hole is spherical and has no spin, and the other core electrons are frozen, so there are no multiplets, spin–orbit splittings, satellites or widths. The structures were relaxed beforehand in our DFT code's r²SCAN. The runs have the one k-point (¼, ¼, 0), 0.2 eV of Gaussian smearing and no spin. The electron goes to the Fermi level, so the cell stays neutral. The hole's periodic images are removed by this study's own model of a Gaussian charge between grounded plates, with the oxide's calculated optical permittivity. The metal's electrons screen the hole, partly on its own atom, whose gain is counted in the bands within about 1 eV of the Fermi level. Holes are made only in the metal and within about 5.5 Å of it, since in so small a cell a further one and its images can pull the oxide's conduction band down to the Fermi level. The defect has the lowest form that a search found near its site, from starts that were built by rule or proposed by learned potentials. It's named as it was built, and its bonds show what it became. Only a few of the added and near atoms have a hole. Most near ones were picked for a bond to an added atom or for the largest change of their potential in our DFT code, so they aren't typical. The Fermi level sets its charge. Its own images are removed by that model too, with the static permittivity and a charge that is fitted to the far atoms' levels. Each binding energy is calculated as a difference from the same line in a gas, and put on an absolute scale by the measured O 1s at 539.9 eV in H₂O (as given in Huang, J. Chem. Theory Comput., 20, 7990, 2024). A shift uses no measured value. Against measurements, this study's HSE06 values (r²SCAN's at metals) were off on average by 0.32 eV (28.4%) in 55 shifts of atoms at interfaces or defects (with the right sign in 50 of the 51 of 0.3 eV or more), 0.33 eV (12.1%) in 16 shifts between layers (with the right sign in 16 of the 16 of 0.3 eV or more) and 0.42 eV (42% of a typical shift of 1 eV) in 38 lines counted from another element's or from a metal's Fermi level. Our marks are 25% with nine right signs in ten for each of the first two groups, and 0.5 eV for the third. By those, the first misses. Without GeO₂'s values, whose miss led us to change Ge's PAW file, the first group was 0.29 eV (26.6%) off, and the first misses. 49 more measured values have no calculated one. A measured peak's assignment to a bonding is itself often inferred, and some were measured on another shell, as Ga's and Ge's 3d. Of the shifts in the first two groups, O's 12 were 0.50 eV (32.1%) off. As a test of the frozen core, HSE06's shifts between gas molecules were set against all-electron ΔSCF in PySCF: O 1s was, on average over 15 shifts, 0.02 eV (1%) off. Each value is one atom's, in one small model, and atoms of one bonding differ by a few tenths of an eV in a glass. The core is frozen but for the hole."], "members": [{"member": "interstitial O, 1.8 Å into the amorphous Ta₂O₅ from the electrode's outer plane at interface 1: O283, added, with bonds to two Ti and one Ta", "note": "With the defect, 7 bonds beyond the defect's own atoms have formed or broken, so the changes include a rearrangement of the stack.", "r²SCAN": 529.87, "LAK": 529.84, "PBEsol": 530.02}, {"member": "interstitial O, 1.8 Å into the amorphous Ta₂O₅ from the electrode's outer plane at interface 2: O283, added, with bonds to two Ti", "note": "With the defect, Ti25 lies 2.5 Å from its own site in the clean stack; 7 bonds beyond the defect's own atoms have formed or broken, so the changes include a rearrangement of the stack.", "r²SCAN": 529.45, "LAK": 529.45, "PBEsol": 529.56}], "agreement": {"margin": 0.1, "all methods": {"on_each_member's_sign": {"agree": 2, "disagree": 0}, "on_each_pair's_order": {"agree": 1, "disagree": 0}}, "LAK against r²SCAN": {"on_each_member's_sign": {"agree": 2, "disagree": 0}, "on_each_pair's_order": {"agree": 1, "disagree": 0}, "mean_difference": -0.015, "mean_absolute_difference_as_percent_of_the_mean_size": 0.0, "mean_absolute_difference_in_changes_between_members_as_percent_of_their_mean_size": 7.1}, "PBEsol against r²SCAN": {"on_each_member's_sign": {"agree": 2, "disagree": 0}, "on_each_pair's_order": {"agree": 1, "disagree": 0}, "mean_difference": 0.13, "mean_absolute_difference_as_percent_of_the_mean_size": 0.0, "mean_absolute_difference_in_changes_between_members_as_percent_of_their_mean_size": 9.5}}}, {"quantity": "the change that the defect makes in an atom's Ti 2p binding energy, in eV", "methods_and_checks": ["XPS binding energies by ΔSCF in VASP 6.6.1, with plane waves to 420 eV and PAW potentials, in the meta-GGA r²SCAN, the meta-GGA LAK and the GGA PBEsol, each self-consistent. A binding energy is the total energy with one core electron taken from one atom, less the ground state's, with the atoms held. The valence electrons relax about the hole. The hole is spherical and has no spin, and the other core electrons are frozen, so there are no multiplets, spin–orbit splittings, satellites or widths. The structures were relaxed beforehand in our DFT code's r²SCAN. The runs have the one k-point (¼, ¼, 0), 0.2 eV of Gaussian smearing and no spin. The electron goes to the Fermi level, so the cell stays neutral. The hole's periodic images are removed by this study's own model of a Gaussian charge between grounded plates, with the oxide's calculated optical permittivity. The metal's electrons screen the hole, partly on its own atom, whose gain is counted in the bands within about 1 eV of the Fermi level. Holes are made only in the metal and within about 5.5 Å of it, since in so small a cell a further one and its images can pull the oxide's conduction band down to the Fermi level. The defect has the lowest form that a search found near its site, from starts that were built by rule or proposed by learned potentials. It's named as it was built, and its bonds show what it became. Only a few of the added and near atoms have a hole. Most near ones were picked for a bond to an added atom or for the largest change of their potential in our DFT code, so they aren't typical. The Fermi level sets its charge. Its own images are removed by that model too, with the static permittivity and a charge that is fitted to the far atoms' levels. Each binding energy is calculated as a difference from the same line in a gas, and put on an absolute scale by the measured Ti 2p₃/₂ at 465.4 eV in TiCl₄ (as given in Kahk, Faraday Discuss., 236, 364, 2022). A shift uses no measured value. Against measurements, this study's HSE06 values (r²SCAN's at metals) were off on average by 0.32 eV (28.4%) in 55 shifts of atoms at interfaces or defects (with the right sign in 50 of the 51 of 0.3 eV or more), 0.33 eV (12.1%) in 16 shifts between layers (with the right sign in 16 of the 16 of 0.3 eV or more) and 0.42 eV (42% of a typical shift of 1 eV) in 38 lines counted from another element's or from a metal's Fermi level. Our marks are 25% with nine right signs in ten for each of the first two groups, and 0.5 eV for the third. By those, the first misses. Without GeO₂'s values, whose miss led us to change Ge's PAW file, the first group was 0.29 eV (26.6%) off, and the first misses. 49 more measured values have no calculated one. A measured peak's assignment to a bonding is itself often inferred, and some were measured on another shell, as Ga's and Ge's 3d. As a test of the frozen core, HSE06's shifts between gas molecules were set against all-electron ΔSCF in PySCF: Ti 2p was, in one shift, 0.29 eV (7%) too large. Each value is one atom's, in one small model, and atoms of one bonding differ by a few tenths of an eV in a glass. The core is frozen but for the hole."], "members": [{"member": "interstitial O, 1.8 Å into the amorphous Ta₂O₅ from the electrode's outer plane at interface 1: Ti119, bonded to the added O, with bonds to three O and two N", "note": "With the defect, 7 bonds beyond the defect's own atoms have formed or broken, so the changes include a rearrangement of the stack.", "r²SCAN": 0.29, "LAK": 0.28, "PBEsol": 0.26}, {"member": "interstitial O, 1.8 Å into the amorphous Ta₂O₅ from the electrode's outer plane at interface 2: Ti12, bonded to the added O, with bonds to five N and one O", "note": "With the defect, Ti25 lies 2.5 Å from its own site in the clean stack; 7 bonds beyond the defect's own atoms have formed or broken, so the changes include a rearrangement of the stack.", "r²SCAN": 0.51, "LAK": 0.53, "PBEsol": 0.44}, {"member": "interstitial O, 1.8 Å into the amorphous Ta₂O₅ from the electrode's outer plane at interface 2: Ti25, bonded to the added O, with bonds to four O and one N", "note": "With the defect, Ti25 lies 2.5 Å from its own site in the clean stack; 7 bonds beyond the defect's own atoms have formed or broken, so the changes include a rearrangement of the stack. In r²SCAN, LAK and PBEsol the hole on Ti25 with the defect takes much of an electron from the metal, so its line is a well-screened state's, up to about 1 eV under the poorly screened one.", "r²SCAN": 0.45, "LAK": 0.47, "PBEsol": 0.38}], "agreement": {"margin": 0.1, "all methods": {"on_each_member's_sign": {"agree": 3, "disagree": 0}, "on_each_pair's_order": {"agree": 2, "disagree": 0, "too_close_to_tell": 1}}, "LAK against r²SCAN": {"on_each_member's_sign": {"agree": 3, "disagree": 0}, "on_each_pair's_order": {"agree": 2, "disagree": 0, "too_close_to_tell": 1}, "mean_difference": 0.01, "mean_absolute_difference_as_percent_of_the_mean_size": 4.0, "mean_absolute_difference_in_changes_between_members_as_percent_of_their_mean_size": 13.6}, "PBEsol against r²SCAN": {"on_each_member's_sign": {"agree": 3, "disagree": 0}, "on_each_pair's_order": {"agree": 2, "disagree": 0, "too_close_to_tell": 1}, "mean_difference": -0.0567, "mean_absolute_difference_as_percent_of_the_mean_size": 13.6, "mean_absolute_difference_in_changes_between_members_as_percent_of_their_mean_size": 18.2}}}]}